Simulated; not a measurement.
{"property": "binding of a point defect to a dislocation", "host": "ZnSe", "host_structure": "zinc-blende", "dislocation": "30° Shockley partial", "burgers_vector": "1/6⟨112⟩, 2.31 Å long", "line": "⟨110⟩", "glide_plane": "{111}", "core": "Se core", "form": "a bonding that the learned potential proposed", "defect": "P in place of Se", "series": ["Substitutes for Se, and its vacancy, at the 30° Shockley partial (Se core) in ZnSe, by defect", "P in place of Se at the dislocations of ZnSe, by dislocation"], "definition": "The defect's energy in the perfect crystal less that at its best place found at the core, each over the same cell without it, so that a positive value means attraction. The defect is defined by the atoms added and removed, and may take any shape. The main value has the Fermi level at the middle of each method's own gap, and on each side the charge that HSE06 makes stable there, among those found. The cores' own bands keep their filling.", "cell": "A periodic cell of 576 atoms, 16.0 Å long along the line, has two straight dislocations of opposite sign, joined by a ribbon of intrinsic stacking fault. Each lies 19 Å from the nearest other, and the cell was strained to cancel its mean stress, except along the line. The two cores are chemically unlike, and can carry opposite charges, which shifts each one's electrostatic potential. One dislocation takes the defect.", "method": "Plane-wave PAW DFT in our DFT code, at 0 K, with no vibrations or spin–orbit coupling. Every run has a cutoff of 330 eV (the middle of its fade, and below the program's default for many elements), with our DFT code's larger frozen core for Se, and Gaussian smearing of 0.01 eV. r²SCAN relaxed the structures, at its own lattice. The values in HSE06 and a dielectric-dependent r²SCAN hybrid (15.6% exact exchange, which is 1/ε∞ in r²SCAN) are single points on those. Each supercell's energy follows our DFT code's search for lower electronic states, magnetic ones included. The reference is a perfect supercell of 576 atoms with the same length along the line. Forces are under 0.02 eV/Å, at the k-point (¼, ¼, ¼). Charged cells have Kumagai and Oba's correction, with r²SCAN's static permittivity (a mean of 9.5), and the two cells are aligned by the potential at the atoms farthest from the cores. A charge counts only where our own test finds its carriers bound to the defect, and not spread through the cell or along a core. A carrier that only a hybrid's own relaxation would trap is missed.", "search": "At the core the learned potential PET-MAD made 68 relaxations, from unlike sites and from random leaps. At each charge of the main search another learned potential relaxed 46 starts. DFT relaxed 36 structures: the lowest of those and some sites picked for their strain or bonding, and at other charges its own lowest and some with a bond opened, and some for their likeness to the crystal's best. The perfect crystal was searched likewise, with 12 in DFT.", "known_errors": "This kind of calculation missed its small check against measurements. In Si, r²SCAN binds neutral O 44% and neutral B 90% more strongly than measured, and neutral Au 53% more weakly, though measurements average over sites. A weaker check of sites, mostly against images of nitride alloys, passed with 9 of 10: in eight cases in GaN, AlN and diamond (four from one experiment) r²SCAN puts the solute on the observed side of the core, as its size alone would, and in GaN it picks the dislocation that gathers more Al, but not the one that gathers more Mg. Binding energies in other hosts, and the charge levels, are unchecked. In 15 repeats, a cell with 1.8 times the atoms changed r²SCAN's binding by 0.025 eV (3%) on average, and by up to 0.08 eV (20%) for a charged dopant in GaAs. In 5, a longer line changed it by 0.016 eV (1%) on average. In 29 random cases, two searches from different seeds, one twice as wide and neither with exchanges of atoms, gave main values within 0.05 eV in 25. For a vacancy and an interstitial in SiC they differed by 0.6 and 0.7 eV (19 and 66%). In 6 cases the energy at some charge differed by over 0.1 eV, so the other charges and the levels are less sure. On 67 bindings in 14 semiconductors, r²SCAN in VASP differed by 0.024 eV (2%) on average, and at most by 0.18 eV (43%), for Cu in InP. That leaves out five in which VASP ended in another spin state, and those in which it gave no value. In 58 tests of r²SCAN, PBEsol and RPBE on small cells, these settings gave forces within 0.5% of those at 600 eV with the default cores.", "doubts": ["A charged defect's binding here includes the electrostatic potential of a charged line, which depends on the distance to the other core, and in a real crystal on its screening."], "charge": {"at_the_core": 1, "in_the_perfect_crystal": -1}, "binding_energy_eV": {"r²SCAN": 0.57, "HSE06": 0.96, "dielectric-dependent r²SCAN hybrid": 0.75}, "by_charge": {"+3": {"r²SCAN at the core": "3 Zn + 1 Se at 2.31–2.37 Å, 0.0 μB, but not stable while the clean core is neutral, so the core itself may hold these carriers", "r²SCAN in the perfect crystal": "leaves holes in a band"}, "+2": {"r²SCAN at the core": "3 Zn + 1 Se at 2.31–2.38 Å, 1.0 μB, but not stable while the clean core is neutral, so the core itself may hold these carriers", "r²SCAN in the perfect crystal": "leaves holes in a band"}, "+1": {"r²SCAN at the core": "3 Zn + 1 Se at 2.31–2.39 Å, 0.0 μB", "r²SCAN in the perfect crystal": "4 Zn at 2.30–2.32 Å, 0.0 μB", "binding_eV": {"r²SCAN": 2.33}}, "0": {"r²SCAN at the core": "3 Zn at 2.26–2.27 Å, 1.0 μB", "r²SCAN in the perfect crystal": "4 Zn at 2.30–2.32 Å, 1.0 μB", "binding_eV": {"r²SCAN": 0.47}}, "−1": {"r²SCAN at the core": "4 Zn at 2.28–2.32 Å, 0.0 μB", "r²SCAN in the perfect crystal": "4 Zn at 2.28 Å, 0.0 μB", "binding_eV": {"r²SCAN": -0.26, "HSE06": -0.27}}}, "charge_levels": {"about": "Transitions between the charges that count, in eV above the perfect crystal's valence edge, so with no shallow, hydrogen-like ones. HSE06 has only the charges that r²SCAN makes stable, or nearly so, in or near its gap, at the core or in the crystal. The core's are given only within the window in which the clean core stays neutral, as judged by the clean array's bands and by opening or forming a bond to trap two carriers, with like trials of one. Here it's narrowed by a deeper trap, which separate runs found by relaxing a guest's charged form without the guest.", "r²SCAN": {"crystal's_gap": 1.88, "in_the_perfect_crystal": {"0/−1": 0.16}, "window": [0.73, 1.77], "at_the_core": {"+1/−1": 1.35}, "binding_eV_with_the_Fermi_level_at_the_window's_ends": [0.99, -0.26]}, "HSE06": {"crystal's_gap": 2.42, "window": [1.09, 2.31], "at_the_core": {"+1/−1": 1.83}, "binding_eV_with_the_Fermi_level_at_the_window's_ends": [1.2, -0.27]}}, "by_place": {"about": "r²SCAN's binding at each unlike place that it relaxed, with the charge −1 there and in the perfect crystal.", "columns": ["x from the core's middle (Å)", "y", "the clean site's volume (% over the crystal's)", "nearest atoms", "binding (eV)"], "rows": [[-8.8, -10.2, 0.0, "4 Zn at 2.28–2.29 Å", 0.0, "between the dislocations"], [3.4, 2.9, 1.6, "4 Zn at 2.28–2.32 Å", -0.26], [-3.8, 3.0, 3.2, "4 Zn at 2.29–2.32 Å", -0.28], [4.8, -0.3, -1.1, "4 Zn at 2.26–2.29 Å", -0.32], [-5.2, -0.3, -0.9, "4 Zn at 2.26–2.29 Å", -0.33], [-5.2, -0.3, -1.0, "4 Zn at 2.26–2.29 Å", -0.34], [-0.8, -3.6, -2.4, "4 Zn at 2.26–2.30 Å", -0.44], [-1.8, -0.3, -0.4, "4 Zn at 2.25–2.33 Å", -0.6], [1.4, -0.3, 8.7, "4 Zn at 2.25–2.33 Å", -0.63], [1.4, -0.3, -0.2, "4 Zn at 2.26–2.33 Å", -0.64]]}, "structures_in_r²SCAN": {"about": "Of the main states. Atoms are given in Å from the guest, with z along the line, and at the core y normal to {111}. The crystal's nearest neighbours are 2.45 Å apart. A Löwdin charge depends on its basis, and suits only a comparison of the two places.", "clean_core": {"period_ang": 8.01, "in_8.01_ang_of_line": {"rings_of_3_4_5_or_7_atoms": {"4": 1}, "atoms_without_their_four_usual_neighbours": {"Se bonded to 3 Zn": 2}}, "shortest_and_longest_bonds_ang": {"Zn–Se": [2.36, 2.58]}, "least_and_greatest_bond_angle_deg": [85, 134]}, "at_the_core": {"ang_from_the_core's_middle": 2.0, "side": "the extra half-plane's (compressed)", "clean_site's_Voronoi_volume_percent_over_the_crystal's": -0.4, "clean_site's_neighbours": {"Zn": 4}, "electron's_potential_energy_at_the_clean_site_over_the_far_atoms'_eV": 0.74, "nearest_atoms": "3 Zn + 1 Se at 2.31–2.39 Å", "ang_off_its_site": 1.2, "host_atoms_that_moved_over_0.3_bonds": 3, "Lowdin_charge_e": -0.85, "moment_added_to_the_cell_muB": 0.0, "charge_correction_eV": 0.08, "atoms": ["P 0.00 0.00 0.00", "Zn 2.09 0.94 0.26", "Zn 0.01 -2.25 0.63", "Zn -1.97 0.93 0.98", "Se -0.08 0.02 -2.39", "Se -3.49 0.18 -0.87", "Se 1.22 -3.28 -1.26", "Zn -2.29 1.02 -2.80", "Se 3.40 0.14 -1.67", "Se 1.83 3.41 -0.15", "Zn -0.02 -2.39 -3.12", "Se -2.30 -3.11 0.95", "Se 3.28 0.20 2.30", "Se -0.09 0.07 4.07", "Se -1.78 3.39 1.51", "Se 1.10 -3.12 2.66", "Zn -3.47 -2.27 -1.01", "Zn 2.10 0.95 -3.59", "Zn 3.44 -2.30 -1.49"]}, "in_the_perfect_crystal": {"nearest_atoms": "4 Zn at 2.28 Å", "ang_off_its_site": 0.0, "host_atoms_that_moved_over_0.3_bonds": 0, "Lowdin_charge_e": -1.44, "moment_added_to_the_cell_muB": 0.0, "charge_correction_eV": 0.08, "atoms": ["P 0.00 0.00 0.00", "Zn -1.08 0.76 1.87", "Zn 0.00 -2.28 0.00", "Zn 2.15 0.76 0.00", "Zn -1.07 0.76 -1.87", "Se 2.32 3.25 0.00", "Se -0.01 0.01 4.00", "Se 1.15 -3.27 1.99", "Se -3.46 0.01 -2.01", "Se -0.01 0.01 -4.00", "Se -1.16 3.26 2.01", "Se -1.16 3.26 -2.01", "Se 3.47 0.01 -1.99", "Se -3.46 0.01 2.01", "Se -2.30 -3.27 0.00", "Se 1.15 -3.27 -1.99", "Se 3.47 0.01 1.99"]}}, "run_times": ["r²SCAN relaxation of the host alone in the dipole's cell, with a search for lower electronic states, in our DFT code (576 atoms): 45 s on one H100.", "a search of a defect's sites and shapes, with the learned potential PET-MAD, 2 runs (576 atoms): 217 to 223 s each on 16 vCPUs (AMD EPYC).", "r²SCAN relaxation of the defect in the dipole's cell, with a search for lower electronic states, in our DFT code, 36 runs (576 atoms): 45 to 366 s each on one H100.", "relaxations with a learned potential, and not DFT, 10 runs (576 atoms): 2 to 13 s each on one shared H100.", "r²SCAN relaxation of the host after the guest has left, in the dipole's cell, with a search for lower electronic states, in our DFT code, 8 runs (576 atoms): 45 to 78 s each on one H100.", "HSE06 single point of the defect in the dipole's cell, with a search for lower electronic states, in our DFT code, 4 runs (576 atoms): 97 to 102 s each on one H100.", "HSE06 single point of the host alone in the dipole's cell, with a search for lower electronic states, in our DFT code (576 atoms): 102 s on one H100.", "r²SCAN relaxation of carriers that the clean core traps, in the dipole's cell, with a search for lower electronic states, in our DFT code, 7 runs (576 atoms): 47 to 299 s each on one H100.", "HSE06 single point of carriers that the clean core traps, in the dipole's cell, with a search for lower electronic states, in our DFT code, 3 runs (576 atoms): 99 to 110 s each on one H100.", "dielectric-dependent r²SCAN hybrid single point of the defect in the dipole's cell, with a search for lower electronic states, in our DFT code (576 atoms): 136 s on one H100.", "dielectric-dependent r²SCAN hybrid single point of the host alone in the dipole's cell, with a search for lower electronic states, in our DFT code (576 atoms): 134 s on one H100.", "r²SCAN relaxation of the host alone in the perfect supercell, with a search for lower electronic states, in our DFT code (576 atoms): 46 s on one H100.", "r²SCAN relaxation of the defect in the perfect supercell, with a search for lower electronic states, in our DFT code, 12 runs (576 atoms): 44 to 147 s each on one H100.", "HSE06 single point of the defect in the perfect supercell, with a search for lower electronic states, in our DFT code, 3 runs (576 atoms): 112 to 308 s each on one H100.", "HSE06 single point of the host alone in the perfect supercell, with a search for lower electronic states, in our DFT code (576 atoms): 96 s on one H100.", "dielectric-dependent r²SCAN hybrid single point of the defect in the perfect supercell, with a search for lower electronic states, in our DFT code (576 atoms): 133 s on one H100.", "dielectric-dependent r²SCAN hybrid single point of the host alone in the perfect supercell, with a search for lower electronic states, in our DFT code (576 atoms): 143 s on one H100."]}